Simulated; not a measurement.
{"formula": "Sr3MgIn3", "space_group": "C2/m", "property": "plasma frequency and Fermi velocity", "method": {"name": "r²SCAN", "program": "The DFT code and BoltzTraP2 26.3.1", "known_error": "In our tests on 28 metals, its plasma frequencies missed the measured ones by 13% in the median and were mostly too high, most of all in the magnets Fe and FeSn, at 1.7 and 2.6 times the measured."}, "notes": ["BoltzTraP2 interpolated the bands from 2881 irreducible k-points. The sums over the Fermi surface are at 300 K, without spin–orbit coupling. The plasma frequency is Drude's, unscreened. All electrons are taken to have one mean free path λ, which isn't calculated. Correlations that make electrons heavier are left out."], "structure": {"cell": {"a": 12.46, "b": 4.951, "c": 16.514, "beta": 110.59}, "sites": [["Sr", "4i", 0.0267, 0, 0.3809], ["Sr", "4i", 0.1073, 0, 0.923], ["Sr", "4i", 0.2433, 0, 0.2276], ["Mg", "4i", 0.2587, 0, 0.5924], ["In", "4i", 0.3739, 0, 0.4548], ["In", "4i", 0.3953, 0, 0.9226], ["In", "4i", 0.4616, 0, 0.766]], "relaxed_in": "r²SCAN", "starting_structure": "a calculated one from the Alexandria database"}, "values": {"plasma_frequency_eV": 2.6, "rms_fermi_velocity_1e5_m_per_s": 3.41, "resistivity_times_mean_free_path_1e-16_ohm_m2": 26.9, "lowest_plasma_frequency_eV": 1.95, "highest_plasma_frequency_eV": 3.46, "resistivity_times_mean_free_path_along_best_axis_1e-16_ohm_m2": 15.9, "resistivity_times_mean_free_path_along_worst_axis_1e-16_ohm_m2": 46.6}, "ground_state": {"method": "r²SCAN", "program": "dft", "energy_above_hull_meV_per_atom": 27, "magnetic_order": "none"}, "notes_on_the_results": {"notes": ["The plasma frequency is 3.46 eV along b, 2.13 at 9° from a and 1.95 at 9° from the normal to the ab plane, with a root mean square of 2.60. On their own k-mesh, these sums have 0.76 states per eV and atom at the Fermi level.", "The resistivity times λ is 15.9 × 10⁻¹⁶ Ω m² along b, 36.5 along a and 46.6 normal to the ab plane, with a harmonic mean of 26.9."]}, "run_times": {"this_property": ["r²SCAN single point with band energies, 10 runs (14 atoms, 120 k-points): from 20 s (bands at 58 k-points) to 1.8 min (bands at 1,441 k-points) on 16 vCPUs (AMD EPYC), summing to 10 min.", "BoltzTraP2, band interpolation and Boltzmann transport, 5 runs (14 atoms, 9 bands): from 3 s (58 irreducible k-points) to 42 s (2,881 irreducible k-points) on 4 vCPUs (AMD EPYC), summing to 57 s.", "Together these used 2.8 vCPU-hours."]}}